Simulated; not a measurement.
{"material": "amorphous Sb₄₇Se₅₃", "family": "selector and phase-change alloys", "design": {"base": "Se", "second": "Sb", "second_percent": 47, "third": null, "third_percent": 0, "fourth": null, "fourth_percent": 0}, "nominal_atomic_percent": {"Sb": 47.0, "Se": 53.0}, "method": "One cell of this glass, which learned potentials quenched from the melt and DFT then relaxed. One cell's values scatter about the glass's. The melts were cooled under a load, which was chosen to bring six trial glasses near their measured densities. So fast a quench leaves more disorder than a real glass has, and the composition may really crystallise or unmix. VASP then calculated the cells in r²SCAN+rVV10 at one k-point, without spin. A learned potential proposes how the ions follow a strain or a field, and directions in which it slides are pinned. That can leave one cell's modulus a fifth too high. The moduli are Voigt's averages, an upper bound. Neighbours are counted within 0.4 Å of the sum of their covalent radii but not across four-membered rings, and their means are over the atoms. The mean bond length averages each kind of bond's median. The formation energy is from the elements' crystals and molecules, with no correction. The electrons' responses are plain r²SCAN's. The spectrum is of independent electrons on a finer mesh, with the empty bands raised by HSE06's shift. Tauc's line is fitted where α is 100,000 to 400,000 per cm. The index is at 1550 nm, from that spectrum alone. The index leaves out the defects' absorption, below the Tauc gap or under 0.25 eV in r²SCAN. A nearly gapless cell's index can be a fifth from the others'.", "check_against_measurements": {"summary": "Against measurements on chalcogenide films and glasses, this method's mean error, and its root-mean-square error in a change, were: density 3% low and 4% (32 cases, and 1 with no value); Young's modulus 14% low and 20% (32 cases); index 7% high and 11% (18 cases); dielectric constant κ 4% high and 24% (8 cases, and 2 with no value); Tauc gap 22% low and 29% (27 cases). Over amorphous materials of all sorts, they were 1% high and 2% for 50 bond lengths, and 1% high and 13% for 53 coordination numbers. Between like materials the Tauc gap did no better than predicting no change. There were too few cases to judge dielectric constant κ. No formation energy or thermal conductivity was compared.", "properties": {"density": {"bar": "met", "least_change_taken_as_resolved": "10%"}, "Young's modulus": {"bar": "missed, with an error in a change of 20%, against a bar of 13% and 44% for predicting no change", "least_change_taken_as_resolved": "22%"}, "refractive index": {"bar": "missed, with an error in a change of 11%, against a bar of 3.5% and 22% for predicting no change", "least_change_taken_as_resolved": "13%"}, "mean bond length": {"bar": "missed, with an error in a change of 2.7% among films, against a bar of 2% and 22% for predicting no change", "least_change_taken_as_resolved": "4%"}, "mean coordination number": {"bar": "missed, with an error in a change of 13% (15% among films), against a bar of 10% and 69% for predicting no change", "least_change_taken_as_resolved": "17%"}}, "failed": {"Tauc gap, between like materials": "an error in a change of 29%, against a bar of 9% and 24% for predicting no change"}}, "atoms_in_the_cell": {"Sb": 48, "Se": 54}, "density_g_per_cm3": 5.379, "youngs_modulus_gpa": 23.623, "mean_coordination": 2.647, "mean_bond_length_angstrom": 2.686, "formation_energy_ev_per_atom": -0.137, "bulk_modulus_gpa": 19.211, "shear_modulus_gpa": 9.12, "failures": [], "structure_from_the_learned_potential": {"cubic_cell_side_angstrom": 14.422, "positions_angstrom": {"Sb": [[8.621, 10.347, 9.986], [11.95, 13.996, 13.319], [4.223, 2.064, 6.541], [11.066, 4.407, 9.83], [4.852, 14.373, 13.867], [5.89, 13.09, 7.804], [11.704, 11.995, 11.213], [2.916, 9.081, 3.852], [2.839, 3.5, 0.378], [11.585, 1.871, 1.523], [3.306, 11.553, 12.377], [8.617, 10.373, 2.591], [5.708, 4.951, 9.804], [3.353, 6.697, 2.058], [2.865, 12.995, 8.735], [2.688, 4.69, 7.381], [8.947, 1.912, 0.399], [6.687, 8.657, 3.937], [11.412, 5.66, 0.375], [12.441, 12.583, 3.007], [6.777, 11.188, 0.441], [11.923, 12.148, 7.235], [11.333, 7.961, 6.493], [1.748, 0.653, 7.02], [0.239, 9.831, 14.406], [10.512, 3.202, 3.847], [7.802, 13.675, 11.809], [0.318, 12.199, 9.893], [8.564, 6.089, 12.369], [5.56, 9.305, 7.8], [3.385, 2.675, 3.751], [1.919, 8.01, 11.749], [14.253, 4.304, 7.299], [5.14, 12.627, 3.946], [14.083, 8.383, 8.907], [11.823, 1.861, 6.085], [1.894, 12.644, 2.015], [14.38, 5.154, 12.388], [0.128, 5.063, 3.422], [7.339, 4.553, 3.23], [8.7, 2.643, 7.83], [10.02, 9.983, 12.514], [8.531, 12.055, 6.757], [5.715, 8.4, 11.843], [4.854, 2.175, 10.46], [7.618, 6.176, 6.829], [14.099, 0.99, 11.944], [11.984, 8.781, 2.33]], "Se": [[12.953, 13.9, 5.504], [8.728, 4.539, 0.212], [10.815, 1.888, 9.226], [11.27, 6.529, 12.323], [9.94, 7.615, 1.275], [9.035, 12.116, 13.713], [6.411, 11.454, 10.826], [11.493, 8.608, 9.041], [9.932, 1.16, 12.512], [6.004, 0.281, 5.722], [2.753, 10.025, 10.249], [10.277, 4.78, 7.12], [2.168, 3.758, 12.286], [0.288, 2.913, 4.951], [6.341, 13.868, 1.549], [13.668, 7.255, 1.081], [11.921, 5.372, 3.651], [13.897, 7.425, 6.398], [0.309, 3.693, 1.154], [5.697, 2.292, 12.982], [6.94, 0.858, 9.488], [13.578, 0.128, 9.492], [5.969, 6.774, 2.004], [3.156, 13.946, 11.12], [12.172, 10.826, 0.64], [8.654, 4.008, 10.82], [7.901, 9.509, 6.586], [5.568, 5.742, 12.311], [5.7, 2.634, 2.515], [9.353, 0.867, 6.035], [10.438, 14.117, 2.435], [13.895, 8.922, 11.994], [14.162, 5.774, 9.818], [12.631, 3.189, 12.129], [2.611, 0.855, 0.424], [8.632, 6.944, 4.507], [0.741, 10.38, 3.017], [2.701, 13.665, 4.248], [11.359, 10.367, 5.412], [4.423, 10.465, 2.269], [14.317, 11.132, 7.522], [6.72, 4.009, 5.724], [8.133, 12.438, 4.169], [3.251, 5.876, 9.58], [4.437, 11.142, 6.245], [3.03, 8.843, 13.916], [7.594, 7.827, 10.036], [9.67, 13.165, 10.013], [5.052, 7.195, 6.441], [7.356, 8.659, 13.77], [1.407, 2.658, 8.761], [0.945, 12.201, 13.318], [3.245, 5.255, 4.265], [14.17, 14.151, 1.959]]}}, "structure_relaxed_by_dft": {"cubic_cell_side_angstrom": 14.614, "positions_angstrom": {"Sb": [[8.995, 10.523, 10.137], [12.087, 14.229, 13.522], [4.192, 2.174, 6.71], [11.063, 4.407, 9.808], [5.415, 14.292, 13.723], [6.08, 13.188, 7.678], [12.033, 12.146, 11.455], [2.92, 9.328, 3.809], [2.416, 3.44, 0.652], [11.591, 1.765, 1.554], [3.281, 11.874, 12.708], [8.775, 10.396, 2.656], [5.75, 5.02, 9.92], [3.361, 6.793, 2.257], [3.013, 13.349, 8.854], [2.431, 4.575, 7.62], [8.989, 1.902, 0.291], [6.821, 8.827, 4.192], [11.464, 5.687, 0.303], [12.736, 12.797, 3.084], [6.972, 11.122, 0.433], [12.24, 12.195, 7.274], [11.655, 7.989, 6.566], [1.692, 0.785, 7.264], [0.379, 9.987, 0.236], [10.581, 3.123, 3.87], [7.877, 13.713, 11.941], [0.514, 12.428, 9.961], [8.704, 6.19, 12.485], [5.814, 9.511, 7.929], [3.328, 2.896, 3.95], [2.133, 8.258, 11.963], [14.187, 4.765, 7.165], [5.176, 12.937, 3.762], [14.31, 8.3, 9.462], [11.855, 1.817, 6.176], [1.955, 13.504, 1.76], [14.448, 5.144, 12.635], [14.478, 5.179, 3.306], [7.267, 4.672, 3.305], [8.65, 2.488, 8.003], [10.289, 10.167, 12.735], [8.763, 12.303, 6.555], [5.916, 8.51, 11.925], [4.946, 2.231, 10.623], [7.78, 6.258, 6.942], [14.298, 0.96, 12.104], [12.173, 8.832, 2.3]], "Se": [[13.136, 14.097, 5.6], [8.876, 4.522, 0.249], [10.825, 1.851, 9.326], [11.363, 6.582, 12.412], [10.083, 7.703, 1.238], [9.15, 12.238, 13.922], [6.666, 11.484, 10.969], [11.746, 8.597, 9.138], [10.063, 1.109, 12.64], [5.97, 0.34, 5.778], [2.89, 10.346, 10.54], [10.355, 4.769, 7.207], [2.139, 3.92, 12.679], [0.098, 3.177, 5.082], [6.525, 13.997, 1.485], [13.8, 7.288, 0.999], [11.876, 5.364, 3.544], [14.17, 7.285, 6.207], [14.486, 3.569, 1.211], [5.756, 2.244, 13.123], [6.98, 0.846, 9.629], [13.743, 0.089, 9.646], [5.984, 6.933, 2.24], [3.215, 14.192, 11.329], [12.443, 10.959, 0.703], [8.738, 4.058, 10.978], [8.181, 9.716, 6.732], [5.622, 5.845, 12.388], [5.612, 2.732, 2.666], [9.374, 0.835, 6.096], [10.609, 14.172, 2.559], [14.194, 9.003, 12.015], [14.376, 5.73, 10.069], [12.822, 3.112, 12.28], [2.638, 0.886, 0.153], [8.755, 7.064, 4.619], [0.732, 10.387, 2.878], [2.872, 14.289, 4.051], [11.835, 10.379, 5.409], [4.496, 10.689, 2.283], [14.609, 11.232, 7.665], [6.693, 4.188, 5.807], [8.151, 12.561, 4.027], [3.249, 5.837, 9.704], [4.71, 11.26, 6.287], [3.064, 9.067, 14.209], [7.892, 7.852, 10.306], [10.078, 13.107, 10.038], [5.251, 7.398, 6.618], [7.396, 8.656, 14.03], [1.246, 2.669, 9.011], [0.856, 12.34, 13.583], [3.16, 5.509, 4.508], [14.228, 14.603, 2.011]]}}, "run_times": ["melt and quench on a learned NEP in LAMMPS, and an anneal on PET-MAD-S 1.6, 6 runs (98 to 102 atoms): 684 to 1,427 s each on 4 vCPUs (AMD EPYC, Intel Xeon).", "r²SCAN+rVV10 relaxation in VASP, 5 runs (98 to 102 atoms): 495 to 1,162 s each on 16 vCPUs (AMD EPYC, Intel Xeon).", "r²SCAN response to a field in VASP, 3 runs (98 to 102 atoms): 1,680 to 2,745 s each on 16 vCPUs (AMD EPYC).", "r²SCAN+rVV10 force constants in VASP, 3 runs (98 to 102 atoms): 375 to 525 s each on 16 vCPUs (AMD EPYC, Intel Xeon).", "r²SCAN+rVV10 elastic constants in VASP, 5 runs (98 to 102 atoms): 613 to 961 s each on 16 vCPUs (AMD EPYC, Intel Xeon).", "HSE06 levels in VASP, 3 runs (98 to 102 atoms): 153 to 184 s each on 16 vCPUs (AMD EPYC, Intel Xeon).", "r²SCAN optical spectrum in VASP, 3 runs (98 to 102 atoms): 559 to 777 s each on 16 vCPUs (AMD EPYC)."]}